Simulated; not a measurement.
{"material": "amorphous BeTiO₃ on GaN", "family": "amorphous insulators on GaN and silicon carbide", "design": {"channel": "GaN", "host": "Ti", "guest": "Be", "share": 0.5, "nitrogen": 0}, "what": "one periodic stack of amorphous BeTiO₃ and GaN(0001), with two interfaces", "formula": "Be25Ga120Ti25H18N120O84", "method": "Quenched from the melt with the learned potential PET-MAD, and partly relaxed in r²SCAN with the channel's inner planes held. The barriers use this stack's line-up, HSE06 edges for the channel, and dielectric-dependent PBE0 edges for the vibrating glass. The channel is two mirrored halves, whose backs are capped with hydrogen and face each other across a gap.", "check_against_measurements": {"summary": "Barriers for holes were compared with 18 photoemission values from three groups, mostly of simple oxides on GaN. A change of insulator within one group's values was 0.63 eV off, against 1.03 eV for predicting no change, but among the metal oxides alone it was hardly better than predicting no change. Barriers for electrons failed the same check (1.6 eV off, no better than no change), and oxynitrides, the interface's own dipole and the other properties are unchecked.", "properties": {"barrier for holes": {"bar": "missed, with an error in a change of 0.63 eV, where 0.5 was allowed and predicting no change gives 1.03", "least_change_taken_as_resolved": "0.65 eV"}}, "failed": {"barrier for electrons": "an error in a change of 1.63 eV, against a bar of 0.50 and 1.60 for predicting no change"}}, "known_limit": "Against 12 measured cases on GaN and SiC, ten of this method's conduction edges were within about 0.8 eV, as often high as low. MgO's was about 3 eV too low, and that of an oxide of Al and Ti 1.5 eV too high. So a change in the barrier for electrons between insulators was no better than predicting none.", "caveats": ["By our own rule, a cell is partly crystallised if its cations' strongest Bragg peak is over half a perfect crystal's. Glassy ones have 0.15 to 0.4 of it, and some lie between.", "The hybrid's gaps of these glasses can miss those of real films by about 2 eV either way. Silica's is 9.9 eV against a measured 8.9 (Afanas'ev and Stesmans, 2000), and MgO's barriers on GaN are 2.3 eV for holes and 0.1 for electrons, against a measured 1.2 and 2.8 (Supardan and colleagues, 2019)."], "against_photoemission": "This very pair wasn't compared. In the check's TiO₂ on GaN, the insulator's conduction edge over the channel's valence edge is 0.53 eV above one group's measured value, and the barrier for holes is 0.34 eV above one group's measured value. This design may miss by another amount.", "quench_ps": 14.4, "partly_crystallised": false, "strongest_bragg_peak_of_the_cations": 0.217, "barriers_ev": {"electrons": 0.703, "holes": 1.345}, "r2scan_gap_at_one_k_point_ev": 2.41, "largest_force_left_ev_angstrom": 0.071, "structure_from_learned_potential": {"lattice_angstrom": [[9.567, 5.524, 0.0], [-9.567, 5.524, 0.0], [0.0, 0.0, 44.62]], "sites_fractional": [["Ga", 0.0003, 0.4994, 0.6267], ["Ga", 0.1683, 0.8326, 0.6322], ["Ga", 0.0002, 0.0012, 0.6285], ["Ga", 0.1721, 0.3382, 0.6294], ["Ga", 0.3315, 0.6678, 0.6247], ["Ga", 0.3317, 0.1642, 0.6281], ["Ga", 0.4996, 0.4978, 0.6268], ["Ga", 0.6633, 0.8263, 0.6278], ["Ga", 0.5026, 0.9969, 0.6296], ["Ga", 0.6614, 0.3288, 0.6273], ["Ga", 0.8343, 0.6661, 0.6264], ["Ga", 0.8316, 0.1677, 0.6324], ["N", 0.1635, 0.6694, 0.6133], ["N", 0.3347, 0.9974, 0.6156], ["N", 0.1676, 0.1699, 0.6144], ["N", 0.3356, 0.5016, 0.613], ["N", 0.5014, 0.8327, 0.6127], ["N", 0.4966, 0.33, 0.6133], ["N", 0.6661, 0.6632, 0.6127], ["N", 0.8306, 0.9995, 0.6166], ["N", 0.6671, 0.1639, 0.6145], ["N", 0.8311, 0.496, 0.6143], ["N", 0.0031, 0.8344, 0.6148], ["N", 0.0005, 0.3298, 0.6153], ["Ga", 0.1659, 0.6681, 0.5701], ["Ga", 0.3335, 0.9988, 0.5714], ["Ga", 0.1671, 0.1676, 0.5708], ["Ga", 0.3335, 0.4996, 0.5699], ["Ga", 0.5007, 0.834, 0.5699], ["Ga", 0.4994, 0.3326, 0.5701], ["Ga", 0.6663, 0.6664, 0.5698], ["Ga", 0.833, 0.0007, 0.5716], ["Ga", 0.667, 0.1656, 0.5711], ["Ga", 0.8329, 0.4992, 0.5703], ["Ga", 0.0017, 0.8339, 0.571], ["Ga", 0.9998, 0.3318, 0.5712], ["N", 0.0, 0.5, 0.5563], ["N", 0.1667, 0.8333, 0.5563], ["N", 0.0, 0.0, 0.5563], ["N", 0.1667, 0.3333, 0.5563], ["N", 0.3333, 0.6667, 0.5563], ["N", 0.3333, 0.1667, 0.5563], ["N", 0.5, 0.5, 0.5563], ["N", 0.6667, 0.8333, 0.5563], ["N", 0.5, 0.0, 0.5563], ["N", 0.6667, 0.3333, 0.5563], ["N", 0.8333, 0.6667, 0.5563], ["N", 0.8333, 0.1667, 0.5563], ["Ga", 0.0, 0.5, 0.5124], ["Ga", 0.1667, 0.8333, 0.5124], ["Ga", 0.0, 0.0, 0.5124], ["Ga", 0.1667, 0.3333, 0.5124], ["Ga", 0.3333, 0.6667, 0.5124], ["Ga", 0.3333, 0.1667, 0.5124], ["Ga", 0.5, 0.5, 0.5124], ["Ga", 0.6667, 0.8333, 0.5124], ["Ga", 0.5, 0.0, 0.5124], ["Ga", 0.6667, 0.3333, 0.5124], ["Ga", 0.8333, 0.6667, 0.5124], ["Ga", 0.8333, 0.1667, 0.5124], ["N", 0.1667, 0.6667, 0.4981], ["N", 0.3333, 1.0, 0.4981], ["N", 0.1667, 0.1667, 0.4981], ["N", 0.3333, 0.5, 0.4981], ["N", 0.5, 0.8333, 0.4981], ["N", 0.5, 0.3333, 0.4981], ["N", 0.6667, 0.6667, 0.4981], ["N", 0.8333, 1.0, 0.4981], ["N", 0.6667, 0.1667, 0.4981], ["N", 0.8333, 0.5, 0.4981], ["N", 0.0, 0.8333, 0.4981], ["N", 1.0, 0.3333, 0.4981], ["Ga", 0.1667, 0.6667, 0.4542], ["Ga", 0.3333, 1.0, 0.4542], ["Ga", 0.1667, 0.1667, 0.4542], ["Ga", 0.3333, 0.5, 0.4542], ["Ga", 0.5, 0.8333, 0.4542], ["Ga", 0.5, 0.3333, 0.4542], ["Ga", 0.6667, 0.6667, 0.4542], ["Ga", 0.8333, 1.0, 0.4542], ["Ga", 0.6667, 0.1667, 0.4542], ["Ga", 0.8333, 0.5, 0.4542], ["Ga", 0.0, 0.8333, 0.4542], ["Ga", 1.0, 0.3333, 0.4542], ["N", 0.0, 0.5, 0.4398], ["N", 0.1667, 0.8333, 0.4398], ["N", 0.0, 0.0, 0.4398], ["N", 0.1667, 0.3333, 0.4398], ["N", 0.3333, 0.6667, 0.4398], ["N", 0.3333, 0.1667, 0.4398], ["N", 0.5, 0.5, 0.4398], ["N", 0.6667, 0.8333, 0.4398], ["N", 0.5, 0.0, 0.4398], ["N", 0.6667, 0.3333, 0.4398], ["N", 0.8333, 0.6667, 0.4398], ["N", 0.8333, 0.1667, 0.4398], ["Ga", 0.0, 0.5, 0.396], ["Ga", 0.1667, 0.8333, 0.396], ["Ga", 0.0, 0.0, 0.396], ["Ga", 0.1667, 0.3333, 0.396], ["Ga", 0.3333, 0.6667, 0.396], ["Ga", 0.3333, 0.1667, 0.396], ["Ga", 0.5, 0.5, 0.396], ["Ga", 0.6667, 0.8333, 0.396], ["Ga", 0.5, 0.0, 0.396], ["Ga", 0.6667, 0.3333, 0.396], ["Ga", 0.8333, 0.6667, 0.396], ["Ga", 0.8333, 0.1667, 0.396], ["N", 0.1667, 0.6667, 0.3816], ["N", 0.3333, 1.0, 0.3816], ["N", 0.1667, 0.1667, 0.3816], ["N", 0.3333, 0.5, 0.3816], ["N", 0.5, 0.8333, 0.3816], ["N", 0.5, 0.3333, 0.3816], ["N", 0.6667, 0.6667, 0.3816], ["N", 0.8333, 1.0, 0.3816], ["N", 0.6667, 0.1667, 0.3816], ["N", 0.8333, 0.5, 0.3816], ["N", 0.0, 0.8333, 0.3816], ["N", 1.0, 0.3333, 0.3816], ["H", 0.3333, 1.0, 0.3588], ["H", 0.1667, 0.1667, 0.3588], ["H", 0.3333, 0.5, 0.3588], ["H", 0.5, 0.8333, 0.3588], ["H", 0.6667, 0.6667, 0.3588], ["H", 0.6667, 0.1667, 0.3588], ["H", 0.8333, 0.5, 0.3588], ["H", 0.0, 0.8333, 0.3588], ["H", 1.0, 0.3333, 0.3588], ["Ga", 0.9884, 0.4894, 0.9959], ["Ga", 0.1651, 0.8302, 0.0025], ["Ga", 0.0012, 0.9971, 0.0016], ["Ga", 0.165, 0.3321, 0.0004], ["Ga", 0.3347, 0.6701, 0.9975], ["Ga", 0.3314, 0.1655, 0.9995], ["Ga", 0.4961, 0.4987, 0.0014], ["Ga", 0.665, 0.8329, 0.0009], ["Ga", 0.4948, 0.0011, 0.0005], ["Ga", 0.6619, 0.3319, 0.0034], ["Ga", 0.8303, 0.6644, 0.0005], ["Ga", 0.8266, 0.1586, 0.9991], ["N", 0.16, 0.6562, 0.0121], ["N", 0.3287, 0.0004, 0.0159], ["N", 0.1668, 0.1667, 0.0148], ["N", 0.3307, 0.5031, 0.0139], ["N", 0.4979, 0.8354, 0.0145], ["N", 0.4953, 0.3321, 0.0155], ["N", 0.664, 0.6661, 0.0149], ["N", 0.8339, 0.9986, 0.0143], ["N", 0.6648, 0.1641, 0.015], ["N", 0.8319, 0.4977, 0.0145], ["N", 0.9964, 0.8275, 0.0156], ["N", 0.9941, 0.328, 0.0126], ["Ga", 0.1657, 0.6639, 0.057], ["Ga", 0.3332, 0.0008, 0.0587], ["Ga", 0.1675, 0.1669, 0.0582], ["Ga", 0.3331, 0.5011, 0.0578], ["Ga", 0.4993, 0.8334, 0.058], ["Ga", 0.4988, 0.3329, 0.0588], ["Ga", 0.6667, 0.6667, 0.0583], ["Ga", 0.8335, 0.0002, 0.0582], ["Ga", 0.6665, 0.1656, 0.0585], ["Ga", 0.8344, 0.5004, 0.0581], ["Ga", 0.9994, 0.8324, 0.0587], ["Ga", 0.999, 0.3329, 0.0572], ["N", 0.0, 0.5, 0.0726], ["N", 0.1667, 0.8333, 0.0726], ["N", 0.0, 0.0, 0.0726], ["N", 0.1667, 0.3333, 0.0726], ["N", 0.3333, 0.6667, 0.0726], ["N", 0.3333, 0.1667, 0.0726], ["N", 0.5, 0.5, 0.0726], ["N", 0.6667, 0.8333, 0.0726], ["N", 0.5, 0.0, 0.0726], ["N", 0.6667, 0.3333, 0.0726], ["N", 0.8333, 0.6667, 0.0726], ["N", 0.8333, 0.1667, 0.0726], ["Ga", 0.0, 0.5, 0.1164], ["Ga", 0.1667, 0.8333, 0.1164], ["Ga", 0.0, 0.0, 0.1164], ["Ga", 0.1667, 0.3333, 0.1164], ["Ga", 0.3333, 0.6667, 0.1164], ["Ga", 0.3333, 0.1667, 0.1164], ["Ga", 0.5, 0.5, 0.1164], ["Ga", 0.6667, 0.8333, 0.1164], ["Ga", 0.5, 0.0, 0.1164], ["Ga", 0.6667, 0.3333, 0.1164], ["Ga", 0.8333, 0.6667, 0.1164], ["Ga", 0.8333, 0.1667, 0.1164], ["N", 0.1667, 0.6667, 0.1308], ["N", 0.3333, 1.0, 0.1308], ["N", 0.1667, 0.1667, 0.1308], ["N", 0.3333, 0.5, 0.1308], ["N", 0.5, 0.8333, 0.1308], ["N", 0.5, 0.3333, 0.1308], ["N", 0.6667, 0.6667, 0.1308], ["N", 0.8333, 1.0, 0.1308], ["N", 0.6667, 0.1667, 0.1308], ["N", 0.8333, 0.5, 0.1308], ["N", 0.0, 0.8333, 0.1308], ["N", 1.0, 0.3333, 0.1308], ["Ga", 0.1667, 0.6667, 0.1746], ["Ga", 0.3333, 1.0, 0.1746], ["Ga", 0.1667, 0.1667, 0.1746], ["Ga", 0.3333, 0.5, 0.1746], ["Ga", 0.5, 0.8333, 0.1746], ["Ga", 0.5, 0.3333, 0.1746], ["Ga", 0.6667, 0.6667, 0.1746], ["Ga", 0.8333, 1.0, 0.1746], ["Ga", 0.6667, 0.1667, 0.1746], ["Ga", 0.8333, 0.5, 0.1746], ["Ga", 0.0, 0.8333, 0.1746], ["Ga", 1.0, 0.3333, 0.1746], ["N", 0.0, 0.5, 0.189], ["N", 0.1667, 0.8333, 0.189], ["N", 0.0, 0.0, 0.189], ["N", 0.1667, 0.3333, 0.189], ["N", 0.3333, 0.6667, 0.189], ["N", 0.3333, 0.1667, 0.189], ["N", 0.5, 0.5, 0.189], ["N", 0.6667, 0.8333, 0.189], ["N", 0.5, 0.0, 0.189], ["N", 0.6667, 0.3333, 0.189], ["N", 0.8333, 0.6667, 0.189], ["N", 0.8333, 0.1667, 0.189], ["Ga", 0.0, 0.5, 0.2328], ["Ga", 0.1667, 0.8333, 0.2328], ["Ga", 0.0, 0.0, 0.2328], ["Ga", 0.1667, 0.3333, 0.2328], ["Ga", 0.3333, 0.6667, 0.2328], ["Ga", 0.3333, 0.1667, 0.2328], ["Ga", 0.5, 0.5, 0.2328], ["Ga", 0.6667, 0.8333, 0.2328], ["Ga", 0.5, 0.0, 0.2328], ["Ga", 0.6667, 0.3333, 0.2328], ["Ga", 0.8333, 0.6667, 0.2328], ["Ga", 0.8333, 0.1667, 0.2328], ["N", 0.1667, 0.6667, 0.2472], ["N", 0.3333, 1.0, 0.2472], ["N", 0.1667, 0.1667, 0.2472], ["N", 0.3333, 0.5, 0.2472], ["N", 0.5, 0.8333, 0.2472], ["N", 0.5, 0.3333, 0.2472], ["N", 0.6667, 0.6667, 0.2472], ["N", 0.8333, 1.0, 0.2472], ["N", 0.6667, 0.1667, 0.2472], ["N", 0.8333, 0.5, 0.2472], ["N", 0.0, 0.8333, 0.2472], ["N", 1.0, 0.3333, 0.2472], ["H", 0.3333, 1.0, 0.27], ["H", 0.1667, 0.1667, 0.27], ["H", 0.3333, 0.5, 0.27], ["H", 0.5, 0.8333, 0.27], ["H", 0.6667, 0.6667, 0.27], ["H", 0.6667, 0.1667, 0.27], ["H", 0.8333, 0.5, 0.27], ["H", 0.0, 0.8333, 0.27], ["H", 1.0, 0.3333, 0.27], ["Ti", 0.8336, 0.4872, 0.7329], ["Ti", 0.8753, 0.1908, 0.7211], ["Be", 0.4192, 0.2165, 0.8545], ["O", 0.8214, 0.3647, 0.9046], ["O", 0.4022, 0.5908, 0.7064], ["O", 0.3402, 0.7421, 0.779], ["O", 0.4768, 0.1574, 0.7172], ["O", 0.6505, 0.4659, 0.904], ["O", 0.5539, 0.5807, 0.8575], ["O", 0.6392, 0.3096, 0.9621], ["O", 0.7849, 0.1302, 0.9568], ["O", 0.4978, 0.4714, 0.6689], ["O", 0.6167, 0.4858, 0.8066], ["Be", 0.134, 0.3999, 0.8248], ["Be", 0.4409, 0.0503, 0.8939], ["Be", 0.1283, 0.8901, 0.7894], ["Ti", 0.1473, 0.0002, 0.8856], ["O", 0.8264, 0.5743, 0.767], ["O", 0.418, 0.18, 0.8176], ["O", 0.6624, 0.468, 0.714], ["Ti", 0.7018, 0.8434, 0.7469], ["O", 0.8092, 0.6608, 0.6669], ["Ti", 0.9716, 0.5452, 0.795], ["Ti", 0.2821, 0.2912, 0.935], ["Ti", 0.2416, 0.7304, 0.8894], ["O", 0.0258, 0.9791, 0.9622], ["O", 0.8218, 0.6725, 0.8687], ["O", 0.8649, 0.0292, 0.7119], ["Be", 0.0745, 0.3907, 0.7501], ["O", 0.0395, 0.3633, 0.7141], ["O", 0.0935, 0.6007, 0.9072], ["O", 0.4971, 0.499, 0.9598], ["O", 0.3889, 0.5417, 0.8121], ["O", 0.7571, 0.2843, 0.7186], ["Be", 0.4301, 0.0538, 0.8036], ["Ti", 0.6692, 0.6161, 0.6906], ["Ti", 0.4895, 0.8, 0.6861], ["O", 0.2192, 0.4002, 0.6694], ["O", 0.6359, 0.6809, 0.9125], ["O", 0.5649, 0.1853, 0.9146], ["O", 0.3294, 0.2951, 0.8483], ["Be", 0.3266, 0.8898, 0.9466], ["O", 0.3721, 0.721, 0.9568], ["O", 0.8165, 0.6454, 0.9594], ["O", 0.1479, 0.1461, 0.913], ["O", 0.8205, 0.1985, 0.673], ["Ti", 0.2589, 0.2136, 0.8074], ["O", 0.3586, 0.3426, 0.7149], ["O", 0.6209, 0.7672, 0.668], ["O", 0.9731, 0.462, 0.7581], ["O", 0.9275, 0.4315, 0.9552], ["Be", 0.1675, 0.0091, 0.6805], ["Ti", 0.5842, 0.1607, 0.7489], ["O", 0.1758, 0.8662, 0.6738], ["O", 0.024, 0.7374, 0.8113], ["O", 0.0506, 0.8883, 0.9154], ["O", 0.6296, 0.3204, 0.7694], ["O", 0.8724, 0.9345, 0.7655], ["O", 0.6116, 0.13, 0.8094], ["O", 0.6274, 0.2944, 0.6679], ["O", 0.6059, 0.9208, 0.9149], ["O", 0.532, 0.7984, 0.8301], ["Ti", 0.6348, 0.3053, 0.8194], ["O", 0.1099, 0.2564, 0.8126], ["O", 0.2285, 0.6786, 0.7199], ["O", 0.8043, 0.0485, 0.8084], ["O", 0.9597, 0.6422, 0.7137], ["O", 0.402, 0.7077, 0.8925], ["Ti", 0.9283, 0.7959, 0.844], ["Ti", 0.7538, 0.2664, 0.9394], ["Ti", 0.3338, 0.6691, 0.8167], ["Ti", 0.5523, 0.8779, 0.8717], ["O", 0.1777, 0.8396, 0.9615], ["O", 0.6681, 0.8434, 0.9599], ["Be", 0.3057, 0.8689, 0.7743], ["Ti", 0.165, 0.5205, 0.6887], ["Ti", 0.4711, 0.2832, 0.6942], ["O", 0.5009, 0.9983, 0.8675], ["O", 0.2454, 0.4655, 0.7525], ["O", 0.3417, 0.1048, 0.8798], ["Be", 0.1836, 0.8142, 0.833], ["O", 0.7734, 0.7945, 0.8225], ["O", 0.7414, 0.9548, 0.8633], ["O", 0.99, 0.2212, 0.7585], ["O", 0.0861, 0.9538, 0.7147], ["O", 0.3183, 0.6849, 0.6654], ["O", 0.8287, 0.4169, 0.8165], ["Be", 0.3614, 0.4473, 0.6892], ["O", 0.3216, 0.8963, 0.9113], ["O", 0.1103, 0.0288, 0.7969], ["Be", 0.4906, 0.171, 0.9476], ["Ti", 0.5886, 0.6345, 0.8146], ["O", 0.1177, 0.5206, 0.8082], ["Be", 0.9734, 0.9887, 0.7004], ["Be", 0.7262, 0.2542, 0.6838], ["O", 0.8723, 0.0057, 0.9166], ["Be", 0.7304, 0.9119, 0.8294], ["O", 0.2118, 0.4686, 0.8545], ["Be", 0.9601, 0.4847, 0.9209], ["Be", 0.6564, 0.3316, 0.8929], ["Be", 0.0083, 0.0234, 0.9297], ["Be", 0.666, 0.5985, 0.8825], ["O", 0.1817, 0.3295, 0.9597], ["O", 0.1621, 0.8352, 0.7579], ["O", 0.736, 0.7446, 0.7206], ["O", 0.3584, 0.4211, 0.9053], ["O", 0.5938, 0.7085, 0.7737], ["Ti", 0.9678, 0.0908, 0.7873], ["O", 0.5306, 0.8334, 0.7277], ["O", 0.0343, 0.0191, 0.6684], ["Ti", 0.3557, 0.6553, 0.7417], ["O", 0.3606, 0.1952, 0.9572], ["Ti", 0.1179, 0.806, 0.7167], ["Ti", 0.518, 0.7474, 0.9314], ["Ti", 0.3611, 0.4577, 0.8659], ["Be", 0.0763, 0.8813, 0.9485], ["Be", 0.3092, 0.3646, 0.7461], ["O", 0.5223, 0.9612, 0.6695], ["O", 0.1209, 0.848, 0.8611], ["O", 0.0317, 0.5156, 0.6674], ["Be", 0.6744, 0.4752, 0.7764], ["O", 0.3254, 0.2918, 0.7734], ["O", 0.4366, 0.0197, 0.7677], ["Be", 0.7469, 0.9822, 0.937], ["O", 0.7138, 0.0931, 0.756], ["O", 0.2756, 0.9154, 0.8074], ["O", 0.5938, 0.3004, 0.8588], ["O", 0.319, 0.1538, 0.6701], ["O", 0.4598, 0.0199, 0.9609], ["Ti", 0.6573, 0.5613, 0.9378], ["Be", 0.7105, 0.0926, 0.7918], ["O", 0.2574, 0.734, 0.8467], ["O", 0.9852, 0.9753, 0.8637], ["Be", 0.8666, 0.9838, 0.8829]]}, "structure_after_r2scan": {"lattice_angstrom": [[9.567, 5.524, 0.0], [-9.567, 5.524, 0.0], [0.0, 0.0, 44.62]], "sites_fractional": [["Ga", 0.0011, 0.5008, 0.6267], ["Ga", 0.1691, 0.8342, 0.6322], ["Ga", 0.0012, 0.0029, 0.6286], ["Ga", 0.173, 0.3398, 0.6296], ["Ga", 0.3327, 0.6694, 0.625], ["Ga", 0.3328, 0.1656, 0.6283], ["Ga", 0.5006, 0.4991, 0.6269], ["Ga", 0.6643, 0.8276, 0.6278], ["Ga", 0.5033, 0.9979, 0.6298], ["Ga", 0.662, 0.3298, 0.6276], ["Ga", 0.8349, 0.6674, 0.6268], ["Ga", 0.8322, 0.1698, 0.6327], ["N", 0.1648, 0.671, 0.6134], ["N", 0.3354, 0.9986, 0.6157], ["N", 0.1688, 0.1715, 0.6145], ["N", 0.3368, 0.5032, 0.6132], ["N", 0.5026, 0.834, 0.6128], ["N", 0.4975, 0.3313, 0.6135], ["N", 0.667, 0.6643, 0.6128], ["N", 0.8315, 0.0013, 0.6167], ["N", 0.6675, 0.1652, 0.6146], ["N", 0.8317, 0.4973, 0.6145], ["N", 0.0037, 0.8354, 0.615], ["N", 0.0016, 0.3315, 0.6154], ["Ga", 0.1662, 0.6684, 0.5702], ["Ga", 0.3336, 0.9991, 0.5715], ["Ga", 0.1673, 0.168, 0.5709], ["Ga", 0.3336, 0.4999, 0.57], ["Ga", 0.5008, 0.8342, 0.57], ["Ga", 0.4994, 0.3327, 0.5702], ["Ga", 0.6664, 0.6665, 0.5698], ["Ga", 0.8331, 0.001, 0.5717], ["Ga", 0.6669, 0.1657, 0.5711], ["Ga", 0.8329, 0.4994, 0.5705], ["Ga", 0.0016, 0.8339, 0.5711], ["Ga", 1.0, 0.3319, 0.5713], ["N", 0.0, 0.5, 0.5563], ["N", 0.1667, 0.8333, 0.5563], ["N", 0.0, 0.0, 0.5563], ["N", 0.1667, 0.3333, 0.5563], ["N", 0.3333, 0.6667, 0.5563], ["N", 0.3333, 0.1667, 0.5563], ["N", 0.5, 0.5, 0.5563], ["N", 0.6667, 0.8333, 0.5563], ["N", 0.5, 0.0, 0.5563], ["N", 0.6667, 0.3333, 0.5563], ["N", 0.8333, 0.6667, 0.5563], ["N", 0.8333, 0.1667, 0.5563], ["Ga", 0.0, 0.5, 0.5124], ["Ga", 0.1667, 0.8333, 0.5124], ["Ga", 0.0, 0.0, 0.5124], ["Ga", 0.1667, 0.3333, 0.5124], ["Ga", 0.3333, 0.6667, 0.5124], ["Ga", 0.3333, 0.1667, 0.5124], ["Ga", 0.5, 0.5, 0.5124], ["Ga", 0.6667, 0.8333, 0.5124], ["Ga", 0.5, 0.0, 0.5124], ["Ga", 0.6667, 0.3333, 0.5124], ["Ga", 0.8333, 0.6667, 0.5124], ["Ga", 0.8333, 0.1667, 0.5124], ["N", 0.1667, 0.6667, 0.4981], ["N", 0.3333, 1.0, 0.4981], ["N", 0.1667, 0.1667, 0.4981], ["N", 0.3333, 0.5, 0.4981], ["N", 0.5, 0.8333, 0.4981], ["N", 0.5, 0.3333, 0.4981], ["N", 0.6667, 0.6667, 0.4981], ["N", 0.8333, 1.0, 0.4981], ["N", 0.6667, 0.1667, 0.4981], ["N", 0.8333, 0.5, 0.4981], ["N", 0.0, 0.8333, 0.4981], ["N", 1.0, 0.3333, 0.4981], ["Ga", 0.1667, 0.6667, 0.4542], ["Ga", 0.3333, 1.0, 0.4542], ["Ga", 0.1667, 0.1667, 0.4542], ["Ga", 0.3333, 0.5, 0.4542], ["Ga", 0.5, 0.8333, 0.4542], ["Ga", 0.5, 0.3333, 0.4542], ["Ga", 0.6667, 0.6667, 0.4542], ["Ga", 0.8333, 1.0, 0.4542], ["Ga", 0.6667, 0.1667, 0.4542], ["Ga", 0.8333, 0.5, 0.4542], ["Ga", 0.0, 0.8333, 0.4542], ["Ga", 1.0, 0.3333, 0.4542], ["N", 0.0, 0.5, 0.4398], ["N", 0.1667, 0.8333, 0.4398], ["N", 0.0, 0.0, 0.4398], ["N", 0.1667, 0.3333, 0.4398], ["N", 0.3333, 0.6667, 0.4398], ["N", 0.3333, 0.1667, 0.4398], ["N", 0.5, 0.5, 0.4398], ["N", 0.6667, 0.8333, 0.4398], ["N", 0.5, 0.0, 0.4398], ["N", 0.6667, 0.3333, 0.4398], ["N", 0.8333, 0.6667, 0.4398], ["N", 0.8333, 0.1667, 0.4398], ["Ga", 0.0, 0.5, 0.396], ["Ga", 0.1667, 0.8333, 0.396], ["Ga", 0.0, 0.0, 0.396], ["Ga", 0.1667, 0.3333, 0.396], ["Ga", 0.3333, 0.6667, 0.396], ["Ga", 0.3333, 0.1667, 0.396], ["Ga", 0.5, 0.5, 0.396], ["Ga", 0.6667, 0.8333, 0.396], ["Ga", 0.5, 0.0, 0.396], ["Ga", 0.6667, 0.3333, 0.396], ["Ga", 0.8333, 0.6667, 0.396], ["Ga", 0.8333, 0.1667, 0.396], ["N", 0.1667, 0.6667, 0.3816], ["N", 0.3333, 1.0, 0.3816], ["N", 0.1667, 0.1667, 0.3816], ["N", 0.3333, 0.5, 0.3816], ["N", 0.5, 0.8333, 0.3816], ["N", 0.5, 0.3333, 0.3816], ["N", 0.6667, 0.6667, 0.3816], ["N", 0.8333, 1.0, 0.3816], ["N", 0.6667, 0.1667, 0.3816], ["N", 0.8333, 0.5, 0.3816], ["N", 0.0, 0.8333, 0.3816], ["N", 1.0, 0.3333, 0.3816], ["H", 0.3333, 1.0, 0.3588], ["H", 0.1667, 0.1667, 0.3588], ["H", 0.3333, 0.5, 0.3588], ["H", 0.5, 0.8333, 0.3588], ["H", 0.6667, 0.6667, 0.3588], ["H", 0.6667, 0.1667, 0.3588], ["H", 0.8333, 0.5, 0.3588], ["H", 0.0, 0.8333, 0.3588], ["H", 1.0, 0.3333, 0.3588], ["Ga", 0.9928, 0.4928, 0.9962], ["Ga", 0.1657, 0.8323, 0.0023], ["Ga", 0.0019, 0.9986, 0.0019], ["Ga", 0.1679, 0.3335, 0.0001], ["Ga", 0.3372, 0.6689, 0.9981], ["Ga", 0.3335, 0.1683, 0.9994], ["Ga", 0.5019, 0.5018, 0.0013], ["Ga", 0.6668, 0.8358, 0.0005], ["Ga", 0.494, 0.0018, 1.0], ["Ga", 0.6642, 0.3325, 0.0039], ["Ga", 0.8362, 0.6698, 0.0009], ["Ga", 0.8282, 0.1603, 0.9993], ["N", 0.1635, 0.6587, 0.0121], ["N", 0.3297, 0.0021, 0.0158], ["N", 0.1686, 0.1683, 0.0146], ["N", 0.3346, 0.5025, 0.014], ["N", 0.4993, 0.837, 0.0141], ["N", 0.4981, 0.3341, 0.0156], ["N", 0.6688, 0.6697, 0.0148], ["N", 0.8345, 0.0007, 0.0146], ["N", 0.6651, 0.1638, 0.015], ["N", 0.8345, 0.5006, 0.014], ["N", 0.9996, 0.8308, 0.0165], ["N", 0.9968, 0.3301, 0.0124], ["Ga", 0.1661, 0.6644, 0.057], ["Ga", 0.3331, 0.0009, 0.0586], ["Ga", 0.1676, 0.167, 0.0581], ["Ga", 0.3335, 0.5008, 0.0578], ["Ga", 0.4996, 0.8339, 0.0578], ["Ga", 0.4988, 0.3331, 0.0588], ["Ga", 0.6674, 0.6674, 0.0583], ["Ga", 0.8334, 0.0003, 0.0582], ["Ga", 0.6663, 0.1651, 0.0585], ["Ga", 0.8348, 0.501, 0.058], ["Ga", 0.9999, 0.8329, 0.0591], ["Ga", 0.9994, 0.3331, 0.0571], ["N", 0.0, 0.5, 0.0726], ["N", 0.1667, 0.8333, 0.0726], ["N", 0.0, 0.0, 0.0726], ["N", 0.1667, 0.3333, 0.0726], ["N", 0.3333, 0.6667, 0.0726], ["N", 0.3333, 0.1667, 0.0726], ["N", 0.5, 0.5, 0.0726], ["N", 0.6667, 0.8333, 0.0726], ["N", 0.5, 0.0, 0.0726], ["N", 0.6667, 0.3333, 0.0726], ["N", 0.8333, 0.6667, 0.0726], ["N", 0.8333, 0.1667, 0.0726], ["Ga", 0.0, 0.5, 0.1164], ["Ga", 0.1667, 0.8333, 0.1164], ["Ga", 0.0, 0.0, 0.1164], ["Ga", 0.1667, 0.3333, 0.1164], ["Ga", 0.3333, 0.6667, 0.1164], ["Ga", 0.3333, 0.1667, 0.1164], ["Ga", 0.5, 0.5, 0.1164], ["Ga", 0.6667, 0.8333, 0.1164], ["Ga", 0.5, 0.0, 0.1164], ["Ga", 0.6667, 0.3333, 0.1164], ["Ga", 0.8333, 0.6667, 0.1164], ["Ga", 0.8333, 0.1667, 0.1164], ["N", 0.1667, 0.6667, 0.1308], ["N", 0.3333, 1.0, 0.1308], ["N", 0.1667, 0.1667, 0.1308], ["N", 0.3333, 0.5, 0.1308], ["N", 0.5, 0.8333, 0.1308], ["N", 0.5, 0.3333, 0.1308], ["N", 0.6667, 0.6667, 0.1308], ["N", 0.8333, 1.0, 0.1308], ["N", 0.6667, 0.1667, 0.1308], ["N", 0.8333, 0.5, 0.1308], ["N", 0.0, 0.8333, 0.1308], ["N", 1.0, 0.3333, 0.1308], ["Ga", 0.1667, 0.6667, 0.1746], ["Ga", 0.3333, 1.0, 0.1746], ["Ga", 0.1667, 0.1667, 0.1746], ["Ga", 0.3333, 0.5, 0.1746], ["Ga", 0.5, 0.8333, 0.1746], ["Ga", 0.5, 0.3333, 0.1746], ["Ga", 0.6667, 0.6667, 0.1746], ["Ga", 0.8333, 1.0, 0.1746], ["Ga", 0.6667, 0.1667, 0.1746], ["Ga", 0.8333, 0.5, 0.1746], ["Ga", 0.0, 0.8333, 0.1746], ["Ga", 1.0, 0.3333, 0.1746], ["N", 0.0, 0.5, 0.189], ["N", 0.1667, 0.8333, 0.189], ["N", 0.0, 0.0, 0.189], ["N", 0.1667, 0.3333, 0.189], ["N", 0.3333, 0.6667, 0.189], ["N", 0.3333, 0.1667, 0.189], ["N", 0.5, 0.5, 0.189], ["N", 0.6667, 0.8333, 0.189], ["N", 0.5, 0.0, 0.189], ["N", 0.6667, 0.3333, 0.189], ["N", 0.8333, 0.6667, 0.189], ["N", 0.8333, 0.1667, 0.189], ["Ga", 0.0, 0.5, 0.2328], ["Ga", 0.1667, 0.8333, 0.2328], ["Ga", 0.0, 0.0, 0.2328], ["Ga", 0.1667, 0.3333, 0.2328], ["Ga", 0.3333, 0.6667, 0.2328], ["Ga", 0.3333, 0.1667, 0.2328], ["Ga", 0.5, 0.5, 0.2328], ["Ga", 0.6667, 0.8333, 0.2328], ["Ga", 0.5, 0.0, 0.2328], ["Ga", 0.6667, 0.3333, 0.2328], ["Ga", 0.8333, 0.6667, 0.2328], ["Ga", 0.8333, 0.1667, 0.2328], ["N", 0.1667, 0.6667, 0.2472], ["N", 0.3333, 1.0, 0.2472], ["N", 0.1667, 0.1667, 0.2472], ["N", 0.3333, 0.5, 0.2472], ["N", 0.5, 0.8333, 0.2472], ["N", 0.5, 0.3333, 0.2472], ["N", 0.6667, 0.6667, 0.2472], ["N", 0.8333, 1.0, 0.2472], ["N", 0.6667, 0.1667, 0.2472], ["N", 0.8333, 0.5, 0.2472], ["N", 0.0, 0.8333, 0.2472], ["N", 1.0, 0.3333, 0.2472], ["H", 0.3333, 1.0, 0.27], ["H", 0.1667, 0.1667, 0.27], ["H", 0.3333, 0.5, 0.27], ["H", 0.5, 0.8333, 0.27], ["H", 0.6667, 0.6667, 0.27], ["H", 0.6667, 0.1667, 0.27], ["H", 0.8333, 0.5, 0.27], ["H", 0.0, 0.8333, 0.27], ["H", 1.0, 0.3333, 0.27], ["Ti", 0.836, 0.495, 0.7338], ["Ti", 0.878, 0.1959, 0.7216], ["Be", 0.4251, 0.2269, 0.8543], ["O", 0.8297, 0.3718, 0.9043], ["O", 0.4082, 0.5959, 0.7067], ["O", 0.3506, 0.7545, 0.7775], ["O", 0.4818, 0.1658, 0.7178], ["O", 0.6643, 0.4796, 0.9057], ["O", 0.5602, 0.5902, 0.8585], ["O", 0.6473, 0.3089, 0.9628], ["O", 0.7896, 0.1352, 0.957], ["O", 0.4991, 0.4746, 0.669], ["O", 0.6246, 0.4933, 0.8084], ["Be", 0.1379, 0.4032, 0.8256], ["Be", 0.4446, 0.0658, 0.8939], ["Be", 0.1367, 0.8972, 0.7898], ["Ti", 0.1532, 0.9916, 0.8885], ["O", 0.8316, 0.5831, 0.7677], ["O", 0.4262, 0.1869, 0.8179], ["O", 0.665, 0.4732, 0.7142], ["Ti", 0.7029, 0.8434, 0.7483], ["O", 0.81, 0.6643, 0.6673], ["Ti", 0.9809, 0.5489, 0.7957], ["Ti", 0.2846, 0.2899, 0.9341], ["Ti", 0.24, 0.7487, 0.8883], ["O", 0.0111, 0.9692, 0.9628], ["O", 0.8267, 0.6705, 0.8683], ["O", 0.8708, 0.0366, 0.712], ["Be", 0.0773, 0.3961, 0.7504], ["O", 0.0422, 0.3689, 0.7144], ["O", 0.1, 0.6128, 0.9067], ["O", 0.5294, 0.5161, 0.9602], ["O", 0.3927, 0.5569, 0.817], ["O", 0.7612, 0.2924, 0.7188], ["Be", 0.4389, 0.0617, 0.8042], ["Ti", 0.6702, 0.6199, 0.6911], ["Ti", 0.4934, 0.8034, 0.6864], ["O", 0.22, 0.4039, 0.6696], ["O", 0.6478, 0.6948, 0.9115], ["O", 0.5691, 0.1948, 0.9147], ["O", 0.3391, 0.3067, 0.8471], ["Be", 0.3063, 0.9155, 0.946], ["O", 0.3793, 0.6978, 0.9575], ["O", 0.8564, 0.6827, 0.9587], ["O", 0.1517, 0.1381, 0.9142], ["O", 0.8207, 0.2025, 0.6732], ["Ti", 0.2666, 0.2201, 0.8072], ["O", 0.3595, 0.347, 0.715], ["O", 0.6243, 0.7722, 0.6681], ["O", 0.9769, 0.4679, 0.7584], ["O", 0.9362, 0.4385, 0.9548], ["Be", 0.1699, 0.0125, 0.6806], ["Ti", 0.5911, 0.1713, 0.7495], ["O", 0.1772, 0.8696, 0.674], ["O", 0.0343, 0.7445, 0.8121], ["O", 0.0356, 0.8778, 0.9164], ["O", 0.6382, 0.3297, 0.7706], ["O", 0.8767, 0.9395, 0.7654], ["O", 0.6187, 0.135, 0.8102], ["O", 0.6295, 0.2991, 0.6682], ["O", 0.6126, 0.9326, 0.9159], ["O", 0.5494, 0.8215, 0.8299], ["Ti", 0.6429, 0.3104, 0.8206], ["O", 0.1185, 0.2617, 0.8119], ["O", 0.2291, 0.6812, 0.7195], ["O", 0.8126, 0.0559, 0.8085], ["O", 0.9633, 0.65, 0.7144], ["O", 0.4068, 0.727, 0.893], ["Ti", 0.9346, 0.7974, 0.8444], ["Ti", 0.7646, 0.2746, 0.9394], ["Ti", 0.3643, 0.7026, 0.8162], ["Ti", 0.5644, 0.8951, 0.874], ["O", 0.1616, 0.8362, 0.9614], ["O", 0.6728, 0.8472, 0.9595], ["Be", 0.3142, 0.8792, 0.774], ["Ti", 0.1643, 0.5235, 0.6885], ["Ti", 0.4725, 0.2876, 0.6943], ["O", 0.502, 0.0064, 0.8684], ["O", 0.2485, 0.4706, 0.7526], ["O", 0.345, 0.1158, 0.8793], ["Be", 0.1884, 0.8131, 0.8327], ["O", 0.7818, 0.802, 0.8241], ["O", 0.7534, 0.9664, 0.864], ["O", 0.9949, 0.227, 0.7586], ["O", 0.0913, 0.9618, 0.715], ["O", 0.3216, 0.6866, 0.6656], ["O", 0.8338, 0.4214, 0.8171], ["Be", 0.363, 0.4514, 0.6893], ["O", 0.3115, 0.9155, 0.9111], ["O", 0.1186, 0.034, 0.7967], ["Be", 0.4989, 0.1793, 0.9478], ["Ti", 0.5981, 0.6404, 0.8171], ["O", 0.1183, 0.5196, 0.8089], ["Be", 0.9781, 0.9955, 0.7006], ["Be", 0.7292, 0.261, 0.6843], ["O", 0.8792, 0.0122, 0.9166], ["Be", 0.7375, 0.9217, 0.8302], ["O", 0.193, 0.4424, 0.858], ["Be", 0.9691, 0.4905, 0.9203], ["Be", 0.662, 0.3407, 0.8937], ["Be", 0.009, 0.0154, 0.9302], ["Be", 0.6719, 0.6041, 0.8826], ["O", 0.1907, 0.3337, 0.9595], ["O", 0.1701, 0.8439, 0.7581], ["O", 0.7367, 0.7469, 0.7214], ["O", 0.366, 0.4246, 0.9055], ["O", 0.5979, 0.7124, 0.776], ["Ti", 0.9752, 0.0964, 0.7872], ["O", 0.5346, 0.8359, 0.7281], ["O", 0.0363, 0.0213, 0.6684], ["Ti", 0.3562, 0.6589, 0.7412], ["O", 0.3694, 0.2052, 0.9574], ["Ti", 0.1221, 0.8133, 0.7169], ["Ti", 0.5196, 0.7499, 0.9313], ["Ti", 0.357, 0.4607, 0.8659], ["Be", 0.02, 0.8344, 0.9502], ["Be", 0.3127, 0.3703, 0.7463], ["O", 0.5217, 0.963, 0.6697], ["O", 0.1329, 0.8402, 0.8633], ["O", 0.0309, 0.519, 0.6674], ["Be", 0.6832, 0.4833, 0.7783], ["O", 0.337, 0.3039, 0.7737], ["O", 0.4437, 0.03, 0.7682], ["Be", 0.7536, 0.9875, 0.9368], ["O", 0.72, 0.1035, 0.7566], ["O", 0.2853, 0.92, 0.8081], ["O", 0.5995, 0.311, 0.8599], ["O", 0.3208, 0.1564, 0.6703], ["O", 0.4512, 0.0214, 0.9607], ["Ti", 0.6837, 0.5899, 0.9375], ["Be", 0.7187, 0.1008, 0.7923], ["O", 0.2634, 0.731, 0.8456], ["O", 0.996, 0.9733, 0.8648], ["Be", 0.8781, 0.9908, 0.883]]}, "definitions": "The barrier for holes is the channel's valence edge less the insulator's, and that for electrons is the insulator's conduction edge less the channel's. By our own rule, the glass's valence edge passes over one filled level for every 20 anions, which in oxides usually puts it 0.2 to 0.7 eV under the highest, and with nitrogen can put it further. Its conduction edge passes over up to as many empty levels that are spread over fewer than ten atoms.", "run_times": ["r²SCAN and HSE06 on the channel's crystal (4 atoms): 11 s on 16 vCPUs (Intel Xeon).", "melt, quench and vibrations of the glass with PET-MAD, 6 runs (120 atoms): 2,001 to 2,997 s each on 4 vCPUs (AMD EPYC, Intel Xeon).", "r²SCAN relaxation of the glass in the DFT code, 6 runs (120 atoms): 255 to 1,014 s each on 16 vCPUs (AMD EPYC, Intel Xeon).", "levels of the glass in the DFT code, once with HSE06 and twice with dielectric-dependent PBE0, 6 runs (120 atoms): 254 to 688 s each on 16 vCPUs (AMD EPYC, Intel Xeon).", "melt and quench of the insulator on the channel with PET-MAD, 10 runs (302 atoms): 736 to 1,907 s each on 16 vCPUs (AMD EPYC, Intel Xeon).", "r²SCAN relaxation of the stack in the DFT code, 10 runs (392 atoms): 367 to 690 s each on 16 vCPUs (AMD EPYC, Intel Xeon)."]}